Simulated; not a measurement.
{"formula": "KCu2Cl4", "space_group": "Fddd", "property": "magnetic ground state among collinear orders", "method": {"name": "r²SCAN+U+rVV10 (U = 3 eV on Cu)", "program": "dft", "known_error": "It can choose the wrong order, or give one to a crystal that really has none, and on three antiferromagnets of divalent Cu in our tests, r²SCAN with a U made the strongest coupling 1.3 to 1.9 times the measured one. Its competing phases and elements may have used any of our builds. Put on one zero, their energies agreed within 0.13 meV per atom in nine of ten, but about one magnetic run in fifty ended in another state."}, "notes": ["The moments are spins alone, and a site's is that within a sphere whose radius is about 0.4 of its atom's shortest bond."], "caution": "Some of these results are doubtful; see the notes after them.", "values": {"magnetic_order": "ferromagnetic", "kind_of_order_is_decided_in_this_method": false, "net_moment_μB_per_formula_unit": 1.0, "magnetisation_T": 0.07, "site_moments_μB": {"Cu": 0.31, "Cl": 0.08}, "spin_polarisation_at_fermi_level_percent": -100, "whole_band_gap_of_the_insulating_spin_eV": 3.83, "list_of_orders": [{"order": "parallel spins", "energy_meV_per_magnetic_atom": 0}, {"order": "spins opposed in none of the Cu–Cu pairs at 3.35 Å and half at 4.34 Å", "energy_meV_per_magnetic_atom": 0.1}, {"order": "spins opposed in none of the Cu–Cu pairs at 3.35 Å and all at 4.34 Å", "energy_meV_per_magnetic_atom": 0.4}, {"order": "spins opposed in half of the Cu–Cu pairs at 3.35 Å and half at 4.34 Å", "energy_meV_per_magnetic_atom": 4.7}, {"order": "spins opposed in all of the Cu–Cu pairs at 3.35 Å and all at 4.34 Å", "energy_meV_per_magnetic_atom": 9.2}]}, "structure": {"origin_choice": 2, "cell": {"a": 8.094, "b": 10.684, "c": 15.358}, "sites": [["K", "8a", 0.125, 0.125, 0.125], ["Cu", "16d", 0.5, 0.5, 0.5], ["Cl", "32h", 0.0314, 0.2861, 0.9732]], "relaxed_in": "r²SCAN+U+rVV10 (U = 3 eV on Cu)", "starting_structure": "a calculated one from the Alexandria database"}, "ground_state": {"method": "r²SCAN+U+rVV10", "program": "dft", "energy_above_hull_meV_per_atom": 76}, "notes_on_the_results": {"notes": ["By their coarse meshes of k-points, the list's energies can be several meV off.", "The polarisation is averaged over about 0.1 eV, and is negative since it favours the minority spin.", "The magnetic order is undecided, since the lowest states are too close to rank with confidence. One of them has opposed spins and no net moment, and the values are for another.", "This is the lowest state found from 17 collinear starts. The list's distances and energies, per Cu, are from rougher runs with fewer k-points, on the structure relaxed from parallel spins. With the full k-points, and relaxed only where that promised a gain, the best other state lies 0.3 meV per Cu higher. The list leaves out further states, from +9.4 up.", "The electrons with a U may settle in several states, and this is the lowest that a search found in this cell.", "It is a half-metal, with its gap in the majority spin.", "The crystal comes out as a metal with its U, which suits insulators: a U favours moments, and an order of charges or orbitals that would open a gap can be missed."]}}